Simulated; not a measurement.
{"formula": "Sb2TeSe5", "space_group": "Cmcm", "property": "electric field gradients and quadrupole couplings", "method": {"name": "r²SCAN+rVV10", "program": "dft", "known_error": "In our tests on 74 crystals, 83 quadrupole couplings of various elements lay typically 10% from the measured ones, and within 25% four times in five, though small ones can be far off."}, "notes": ["The gradients are for atoms at rest. Vzz is the tensor's principal value of largest size. A coupling is the size of eQVzz/h, for the isotope's tabulated quadrupole moment Q (Stone, IAEA, INDC(NDS)-0833, 2021). A site's number counts its element's sites in the structure's order.", "Spin–orbit coupling is left out, which can move the gradients at and beside Sb and Te. In our tests it moved some heavy elements' by next to nothing, and Bi's in Bi₂Se₃ by over half."], "caution": "Some of these results are doubtful; see the notes after them.", "values": {"sites": {"Sb": {"Vzz_1e21_V_per_m2": -6.03, "asymmetry": 0.01, "Vzz_axis": "at 13° to its shortest bond (to Se)", "isotope": "121Sb", "quadrupole_coupling_size_MHz": 79.2, "highest_NQR_line_MHz": 23.7}, "Te": {"Vzz_1e21_V_per_m2": 9.75, "asymmetry": 0.7}, "Se1": {"Vzz_1e21_V_per_m2": 31.8, "asymmetry": 0.66}, "Se2": {"Vzz_1e21_V_per_m2": 39.2, "asymmetry": 0.94}, "Se3": {"Vzz_1e21_V_per_m2": -29.2, "asymmetry": 0.23}}}, "structure": {"cell": {"a": 5.685, "b": 13.475, "c": 13.246}, "sites": [["Sb", "8f", 0, 0.1732, 0.0562], ["Te", "4c", 0, 0.8169, 0.25], ["Se", "4c", 0, 0.2824, 0.25], ["Se", "8f", 0, 0.0515, 0.6132], ["Se", "8f", 0, 0.3344, 0.5568]], "relaxed_in": "r²SCAN+rVV10", "starting_structure": "a calculated one from the Alexandria database"}, "ground_state": {"method": "r²SCAN+rVV10", "program": "dft", "energy_above_hull_meV_per_atom": 125, "magnetic_order": "none"}, "notes_on_the_results": {"notes": ["Among the atoms of Sb, Vzz lies along 2 different directions.", "By Löwdin's projections, Sb's p orbital along the axis of Vzz holds 0.83 electrons, and the two across it 0.82 each on average. These counts move charge from anions to cations, so they compare only between sites with like neighbours, and to about 0.03 electron. In our tests an imbalance of under 0.2 electron followed the gradient poorly.", "At Te, Se1, Se2 and Se3, a coarser mesh of k-points may change the gradient by up to a quarter, or by 0.04 × 10²¹ V/m² where it is small.", "Where the asymmetry is near 1, Vzz's sign and axis say little."]}, "run_times": {"this_property": ["r²SCAN+rVV10 single point with electric field gradients, 2 runs (16 atoms): 27 s (180 k-points) and 44 s (384 k-points) on 16 vCPUs (AMD EPYC).", "r²SCAN+rVV10 single point (16 atoms, 180 k-points): 31 s on 16 vCPUs (AMD EPYC).", "Together these used 27 vCPU-minutes."]}}